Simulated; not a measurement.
{"formula": "AgAlSe2", "space_group": "P4_2/m", "property": "Seebeck coefficient against doping and temperature", "of": {"carriers": "holes"}, "method": {"name": "Boltzmann equation at a constant relaxation time, on r²SCAN's bands with spin–orbit coupling and without rVV10", "program": "The DFT code and BoltzTraP2 26.3.1", "known_error": "In our only tests with gaps over 1 eV in r²SCAN, on three oxides and TiCoSb, whose gaps reach 2.2 eV, it fell short of all 14 measured coefficients, typically by a third."}, "notes": ["BoltzTraP2 interpolated the bands from 212 k-points that symmetry leaves distinct, and misses further points near the edges by about 2 meV.", "Each mass is that of one parabolic band with as many holes and the same conductivity or Seebeck coefficient.", "The values without an axis are for grains of all orientations side by side.", "While one sign of carrier conducts, the coefficient depends on how the relaxation time changes with energy, and not on its length. The second set of values has scattering in proportion to the density of states, which in doped crystals missed measurements by more, nearly always falling short, and sometimes had the wrong sign.", "The highest power factor is sought among the dopings of 10¹⁷ to 10²¹ per cm³ that give the coefficient the carriers' own sign, and leave the Fermi level within 0.5 eV of the gap.", "Doping only moves the Fermi level in the static crystal's bands, which is crude at 10²¹ per cm³. Phonon drag and polarons are left out, and whether the crystal can be so doped or so heated isn't calculated.", "The remaining notes are on the crystal's structure and ground state.", "r²SCAN+rVV10 puts Cu's and Ag's filled d levels too high, so such a compound's gap is typically 0.6 to 1.1 eV too narrow, and can close."], "values": {"net_doping_per_cm3": [1e+18, 1e+19, 1e+20, 1e+21], "seebeck_coefficient_microvolt_per_K": {"300 K": [519, 323, 144, 40], "600 K": [616, 418, 228, 84], "900 K": [681, 483, 289, 124]}, "seebeck_coefficient_with_scattering_by_density_of_states_microvolt_per_K": {"300 K": [463, 269, 97, -23], "600 K": [551, 353, 162, 1], "900 K": [608, 409, 214, 39]}, "seebeck_coefficient_by_axis_microvolt_per_K": {"a": {"300 K": [522, 326, 148, 46], "600 K": [623, 426, 236, 91], "900 K": [690, 492, 298, 133]}, "c": {"300 K": [517, 321, 141, 34], "600 K": [610, 413, 222, 77], "900 K": [674, 476, 282, 117]}}, "conductivity_over_relaxation_time_1e18_per_ohm_m_s": {"300 K": [0.039, 0.38, 3.6, 23], "600 K": [0.032, 0.31, 3.0, 19], "900 K": [0.023, 0.23, 2.2, 16]}, "conductivity_over_relaxation_time_by_axis_1e18_per_ohm_m_s": {"a": {"300 K": [0.024, 0.24, 2.3, 17], "600 K": [0.021, 0.21, 2.0, 14], "900 K": [0.016, 0.16, 1.5, 11]}, "c": {"300 K": [0.067, 0.67, 6.3, 36], "600 K": [0.054, 0.53, 5.0, 30], "900 K": [0.038, 0.38, 3.6, 25]}}, "fermi_level_below_the_valence_band_top_eV": {"300 K": [-0.09, -0.03, 0.05, 0.22], "600 K": [-0.25, -0.13, 0.0, 0.19], "900 K": [-0.44, -0.26, -0.07, 0.15]}, "conductivity_mass_in_electron_masses": {"300 K": [0.73, 0.73, 0.77, 1.2], "600 K": [0.89, 0.9, 0.94, 1.5], "900 K": [1.2, 1.2, 1.3, 1.8]}, "seebeck_mass_in_electron_masses": {"300 K": [1.2, 1.2, 1.2, 1.3], "600 K": [1.3, 1.3, 1.3, 1.5], "900 K": [1.4, 1.4, 1.4, 1.6]}, "highest_power_factor_over_relaxation_time_1e10_W_per_m_K2_s": {"300 K": 7.6, "600 K": 18, "900 K": 26}, "doping_at_that_power_factor_per_cm3": {"300 K": 1e+20, "600 K": 3e+20, "900 K": 5e+20}, "seebeck_coefficient_at_that_power_factor_microvolt_per_K": {"300 K": 139, "600 K": 155, "900 K": 168}, "gap_of_these_bands_eV": 2.73}, "structure": {"cell": {"a": 6.095, "c": 6.073}, "sites": [["Ag", "2c", 0, 0.5, 0], ["Al", "2e", 0, 0, 0.25], ["Se", "4j", 0.2521, 0.177, 0]], "relaxed_in": "r²SCAN+rVV10", "starting_structure": "a calculated one from the Open Quantum Materials Database"}, "ground_state": {"method": "r²SCAN+rVV10", "program": "dft", "energy_above_hull_meV_per_atom": 97, "magnetic_order": "none"}, "notes_on_the_results": {"notes": ["The bands have a gap of 2.73 eV, against a gap of 2.73 eV without spin–orbit coupling.", "Within 0.3 eV of their top, the valence bands have maxima at R (2 valleys). Valleys with a barrier of under 15 meV between them count as one.", "The remaining notes are on the crystal's structure and ground state.", "The crystal lies 97 meV per atom above another structure of this formula, a measured one (COD 1509160) in space group I-42d."]}, "run_times": {"this_property": ["r²SCAN single point, 2 runs (8 atoms): 4 s (48 k-points) and 7 s (180 k-points) on 4 vCPUs (AMD EPYC).", "r²SCAN single point with band energies, 3 runs (8 atoms, 48 k-points): from 7 s (bands at 6 k-points) to 11 s (bands at 62 k-points) on 4 vCPUs (AMD EPYC), summing to 26 s.", "r²SCAN+SOC single point with band energies, 3 runs (8 atoms, 48 k-points): from 12 s (bands at 33 k-points) to 24 s (bands at 115 k-points) on 16 vCPUs (AMD EPYC), summing to 59 s.", "BoltzTraP2, band interpolation and Boltzmann transport (8 atoms, 11 bands, 212 irreducible k-points): 5 s on 4 vCPUs (AMD EPYC).", "BoltzTraP2, band interpolation and search for valleys (8 atoms, 11 bands, 212 irreducible k-points): 3 s on 4 vCPUs (AMD EPYC).", "Together these used 19 vCPU-minutes."]}}